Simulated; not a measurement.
{"material": "amorphous SiO₂/largely crystalline HfO₂ with an oxide layer of 50% B and 50% Ba, at 10.9×10¹⁴ cations/cm²", "family": "thinner and thicker dipole layers between amorphous silica and largely crystalline hafnia", "design": {"dopant": "B", "codopant": "Ba", "share": 50, "cations": 12}, "added_cations_1e14_per_cm2": {"B": 5.44, "Ba": 5.44}, "method": "Learned potentials made this structure. NEP89 quenched the two films, and PET-MAD relaxed them, and then, with every mass set to 25 u, melted the middle of the stack at 5000 K, held it at 3200 K for 4.5 ps, cooled it to 1400 K in 9 ps and then to 100 K, and relaxed it. r²SCAN at 500 eV (PAW, Γ point, dipole correction) then relaxed it for up to 12 steps, towards 0.12 eV/Å. Atoms tagged 0 stayed where the potentials put them, and those tagged 2 moved as one body. The undoped stacks' and crystalline oxides' values were calculated beforehand in the DFT code, with the same PAW files. A threshold shift is the vacuum step of a blank, which is the same stack with a layer of HfO₂, less this stack's. The blank's layer has as many cations as this one. What HSE06 adds to the blank is taken from a blank with eight. No cell was tested for whether bonds still join the silica to the hafnia.", "check_against_measurements": "At this dose the method failed its check. With La, Al and Y, mean shifts from the blank were 0.37 V off, where predicting no shift gives 0.29, though the three came out in the measured order. From the stack with no layer, which wasn't the check's zero, they were 0.20 V off. The measured values were interpolated or scaled from other doses, and the other elements and quantities are unchecked at this one. No measured shift was compared for B. No measured shift was compared for Ba.", "limits": "There is no silicon channel, gate metal or fixed charge, and the layer was put at the interface by hand. The potentials have no explicit long-range electrostatics. PET-MAD's energies favour large dipoles more than r²SCAN's do, so it probably exaggerates differences between layers. The slab's free faces can set its gap. The melt's height is fixed by an assumed volume for each oxide, which the added thickness mostly repeats.", "note": "This is one small glass. Its step scatters from glass to glass by 0.6 to 1.2 V, depending on the layer, so only the mean of many is a prediction. A state's shares are as the DFT code divides it among the atoms, and another division would give other shares.", "zero_of_the_shifts": "The blank only adds HfO₂ to HfO₂, which should shift nothing, yet its vacuum step lies 0.41 ± 0.05 V from that of the stack with no layer, for an unknown cause. So the zero of these shifts is unsure by about that much, and those from the blank were mostly more negative than the measured ones.", "threshold_shift_of_all_cells_V": {"mean": -1.171, "standard_error": 0.091, "cells": 126, "mean_from_the_stack_with_no_layer": -0.758}, "r2SCAN": {"vacuum_step_hafnia_less_silica_eV": -1.998, "slab_gap_eV": 2.785, "highest_filled_state_shares": {"O": 0.95, "Si": 0.04, "Hf": 0.0, "B": 0.0, "Ba": 0.01}, "lowest_empty_state_shares": {"O": 0.43, "Si": 0.0, "Hf": 0.57, "B": 0.0, "Ba": 0.0}, "threshold_shift_V": 0.115, "largest_force_left_eV_per_angstrom": 0.104, "dopants": {"B": {"effective_coordination_number": 2.94, "oxygen_bond_angstrom": 1.373, "share_of_its_oxygens_on_Si": 0.13, "share_of_its_oxygens_on_Hf": 0.4}, "Ba": {"effective_coordination_number": 5.51, "oxygen_bond_angstrom": 2.659, "share_of_its_oxygens_on_Si": 0.23, "share_of_its_oxygens_on_Hf": 0.59}}, "Si_O_Si_bridges": 45, "oxygens_on_one_Si": 6, "O_O_bonds": 0}, "structure_from_the_learned_potentials": {"cell_angstrom": [10.5, 10.5, 31.0], "elements": "O O O Si O O O Si Si Si O O O O Si O O O O O O O O O O Si Si O O O Si Si O Si O O Si O O O Si Si Si O Si O O Si O O O O O O O O Si O Si O O Si Si O Si O Si Si O Si O O O Hf O O Hf O O Hf O O O Hf O O Hf Hf Hf O O Hf Hf O O O Hf Hf O O O O O O O Hf O Hf Hf Hf O O O O O O O Hf O O Hf O O Hf O Hf O O O Hf Hf O Hf O O O O O O O O Hf Hf O B O Ba B O Ba Ba B O O B O O O O Ba O O B O Ba O Ba O O B O", "tags": "100111011010110110000010100110101110001000001010011100100010110000110111221221111112122221112211212222122111121212221111221121111111212112222121111111111111111111111111111", "positions_angstrom": [[9.428, 9.381, 12.447], [8.244, 7.063, 5.398], [1.873, 1.411, 7.217], [2.796, 4.159, 12.195], [0.372, 7.271, 11.914], [2.405, 6.408, 10.396], [1.326, 9.439, 7.486], [7.013, 6.352, 10.989], [9.731, 2.551, 9.868], [7.905, 9.722, 8.693], [8.359, 0.863, 14.104], [9.821, 8.393, 6.676], [8.359, 7.045, 11.539], [1.943, 2.942, 12.862], [4.308, 3.884, 6.606], [2.481, 0.505, 12.001], [5.454, 3.402, 10.546], [9.495, 9.501, 9.023], [7.973, 9.884, 5.482], [5.726, 4.216, 5.883], [7.394, 2.097, 5.75], [3.8, 10.243, 7.711], [0.246, 0.969, 13.257], [7.485, 3.846, 7.799], [7.294, 5.807, 9.511], [7.238, 3.66, 6.186], [0.405, 1.994, 6.966], [0.571, 2.204, 10.851], [6.682, 5.143, 12.06], [1.698, 5.361, 7.953], [6.089, 9.046, 11.272], [2.68, 9.256, 8.334], [2.943, 3.881, 10.587], [3.07, 9.66, 11.317], [8.531, 1.97, 10.692], [7.784, 0.582, 7.812], [1.443, 4.853, 6.422], [3.001, 4.612, 5.912], [4.292, 4.236, 12.796], [8.394, 4.509, 5.408], [8.338, 4.94, 8.657], [3.43, 1.327, 7.606], [1.965, 6.646, 8.892], [0.536, 7.417, 8.949], [9.452, 7.776, 12.444], [4.382, 4.26, 8.21], [9.406, 4.2, 9.681], [0.031, 8.687, 8.079], [7.431, 8.528, 7.654], [2.336, 9.59, 9.881], [4.65, 9.822, 11.118], [6.523, 9.125, 12.8], [0.649, 3.451, 6.329], [0.347, 5.81, 5.619], [7.04, 9.631, 10.057], [4.195, 2.248, 6.519], [9.213, 5.822, 5.934], [9.158, 5.789, 7.561], [5.702, 3.792, 12.112], [9.852, 1.128, 6.086], [2.123, 5.557, 12.697], [1.298, 1.592, 12.176], [8.248, 0.815, 6.258], [3.086, 7.684, 8.273], [8.273, 8.459, 6.239], [10.147, 2.132, 8.362], [1.922, 6.93, 11.845], [4.148, 3.394, 9.587], [3.798, 1.894, 9.079], [9.55, 10.401, 13.721], [2.755, 8.294, 12.188], [5.83, 7.438, 10.935], [9.257, 1.078, 23.327], [5.333, 9.914, 24.027], [5.428, 2.524, 21.579], [4.059, 2.772, 25.225], [5.532, 6.235, 23.715], [2.981, 9.945, 20.51], [9.606, 7.992, 22.869], [2.344, 0.894, 21.74], [9.829, 5.802, 21.393], [1.881, 6.926, 21.987], [6.779, 0.693, 19.118], [2.953, 7.797, 24.971], [6.858, 9.181, 16.632], [1.165, 4.448, 23.532], [5.426, 2.702, 23.685], [7.886, 1.035, 24.863], [0.495, 6.444, 23.515], [9.778, 9.35, 15.005], [2.007, 9.746, 15.248], [9.126, 1.286, 19.408], [2.712, 4.451, 24.834], [3.514, 9.752, 25.42], [9.043, 3.847, 23.071], [4.944, 7.849, 19.522], [0.094, 2.646, 23.792], [1.09, 9.51, 19.402], [6.132, 8.183, 24.516], [6.981, 6.022, 25.212], [3.919, 4.355, 23.189], [6.447, 4.42, 23.308], [3.852, 5.742, 15.483], [8.847, 9.556, 24.825], [1.258, 8.392, 24.062], [5.924, 6.139, 19.127], [8.121, 2.04, 21.001], [8.331, 8.613, 17.65], [8.637, 4.069, 21.115], [8.108, 7.656, 24.386], [4.699, 4.534, 19.168], [9.255, 2.705, 25.344], [0.688, 1.122, 19.435], [1.582, 2.781, 25.397], [1.683, 6.206, 25.276], [1.237, 0.789, 23.856], [7.299, 7.034, 22.598], [8.484, 7.806, 21.064], [8.16, 2.123, 17.861], [0.588, 5.637, 18.338], [10.344, 9.885, 23.263], [3.986, 7.825, 23.313], [5.317, 9.656, 21.864], [6.545, 0.64, 21.187], [6.27, 0.092, 25.602], [4.15, 4.137, 21.021], [0.713, 10.088, 21.51], [9.481, 10.008, 18.494], [4.809, 6.095, 21.455], [3.769, 7.982, 21.12], [1.337, 3.029, 19.785], [10.239, 8.007, 19.97], [8.019, 4.348, 24.71], [1.688, 3.609, 17.87], [6.55, 0.974, 23.298], [2.299, 7.764, 19.578], [6.48, 5.895, 17.278], [6.78, 2.787, 25.193], [9.411, 6.081, 24.722], [3.936, 0.976, 23.349], [4.138, 6.063, 25.234], [1.008, 6.382, 20.246], [2.812, 1.171, 24.995], [2.099, 7.387, 15.223], [9.497, 8.009, 15.105], [9.27, 7.426, 16.33], [5.923, 7.093, 14.854], [2.787, 8.6, 15.275], [9.803, 3.382, 19.616], [4.6, 9.85, 17.892], [5.875, 0.48, 14.416], [2.233, 10.495, 16.403], [4.123, 8.709, 15.461], [1.651, 5.27, 16.205], [1.339, 4.882, 17.478], [7.366, 5.034, 20.053], [3.107, 2.246, 20.458], [7.656, 7.557, 19.218], [8.101, 9.771, 21.213], [8.711, 4.749, 17.395], [3.018, 1.071, 16.44], [2.209, 4.697, 20.529], [6.902, 1.517, 17.939], [9.227, 7.233, 13.989], [8.819, 3.061, 12.877], [5.934, 1.654, 17.056], [4.058, 3.433, 16.692], [0.91, 2.375, 21.836], [1.839, 9.853, 17.604], [2.6, 6.156, 15.606], [6.356, 2.734, 13.078]]}, "structure_after_r2SCAN": {"cell_angstrom": [10.5, 10.5, 31.0], "elements": "O O O Si O O O Si Si Si O O O O Si O O O O O O O O O O Si Si O O O Si Si O Si O O Si O O O Si Si Si O Si O O Si O O O O O O O O Si O Si O O Si Si O Si O Si Si O Si O O O Hf O O Hf O O Hf O O O Hf O O Hf Hf Hf O O Hf Hf O O O Hf Hf O O O O O O O Hf O Hf Hf Hf O O O O O O O Hf O O Hf O O Hf O Hf O O O Hf Hf O Hf O O O O O O O O Hf Hf O B O Ba B O Ba Ba B O O B O O O O Ba O O B O Ba O Ba O O B O", "tags": "100111011010110110000010100110101110001000001010011100100010110000110111221221111112122221112211212222122111121212221111221121111111212112222121111111111111111111111111111", "positions_angstrom": [[9.505, 9.521, 12.356], [8.244, 7.063, 5.398], [1.873, 1.411, 7.217], [2.849, 4.273, 12.174], [0.399, 7.335, 11.858], [2.429, 6.452, 10.395], [1.326, 9.439, 7.486], [7.047, 6.469, 10.947], [9.756, 2.571, 9.859], [7.905, 9.722, 8.693], [8.407, 1.03, 13.98], [9.821, 8.393, 6.676], [8.377, 7.176, 11.528], [1.988, 3.067, 12.84], [4.308, 3.884, 6.606], [2.531, 0.641, 11.92], [5.484, 3.431, 10.539], [9.495, 9.501, 9.023], [7.973, 9.884, 5.482], [5.726, 4.216, 5.883], [7.394, 2.097, 5.75], [3.8, 10.243, 7.711], [0.298, 1.134, 13.179], [7.485, 3.846, 7.799], [7.334, 5.88, 9.49], [7.238, 3.66, 6.186], [0.405, 1.994, 6.966], [0.634, 2.336, 10.797], [6.705, 5.266, 12.002], [1.698, 5.361, 7.953], [6.096, 9.146, 11.245], [2.68, 9.256, 8.334], [2.991, 3.947, 10.577], [3.084, 9.765, 11.28], [8.599, 1.958, 10.719], [7.784, 0.582, 7.812], [1.443, 4.853, 6.422], [3.001, 4.612, 5.912], [4.343, 4.318, 12.78], [8.394, 4.509, 5.408], [8.338, 4.94, 8.657], [3.43, 1.327, 7.606], [1.965, 6.646, 8.892], [0.536, 7.417, 8.949], [9.508, 7.918, 12.378], [4.382, 4.26, 8.21], [9.389, 4.21, 9.688], [0.031, 8.687, 8.079], [7.431, 8.528, 7.654], [2.331, 9.632, 9.866], [4.664, 9.917, 11.094], [6.579, 9.269, 12.747], [0.649, 3.451, 6.329], [0.347, 5.81, 5.619], [7.042, 9.699, 10.039], [4.195, 2.248, 6.519], [9.213, 5.822, 5.934], [9.158, 5.789, 7.561], [5.752, 3.913, 12.075], [9.852, 1.128, 6.086], [2.2, 5.678, 12.697], [1.362, 1.732, 12.117], [8.248, 0.815, 6.258], [3.086, 7.684, 8.273], [8.273, 8.459, 6.239], [10.147, 2.132, 8.362], [1.961, 7.03, 11.825], [4.17, 3.396, 9.584], [3.798, 1.894, 9.079], [9.601, 10.583, 13.6], [2.773, 8.405, 12.153], [5.847, 7.537, 10.913], [9.604, 1.613, 23.01], [5.681, 10.45, 23.71], [5.778, 3.051, 21.262], [4.407, 3.307, 24.908], [5.88, 6.77, 23.398], [3.319, 10.475, 20.201], [9.954, 8.528, 22.561], [2.685, 1.423, 21.419], [10.187, 6.332, 21.094], [2.235, 7.456, 21.673], [7.14, 1.217, 18.83], [3.3, 8.333, 24.654], [7.12, 9.62, 16.413], [1.512, 4.983, 23.215], [5.774, 3.237, 23.368], [8.234, 1.57, 24.546], [0.843, 6.979, 23.198], [9.914, 9.588, 14.906], [2.221, 10.206, 14.955], [9.48, 1.824, 19.112], [3.06, 4.986, 24.517], [3.861, 10.288, 25.103], [9.394, 4.383, 22.757], [5.218, 8.344, 19.193], [0.442, 3.181, 23.475], [1.393, 10.039, 19.082], [6.48, 8.719, 24.199], [7.329, 6.558, 24.895], [4.266, 4.89, 22.872], [6.795, 4.956, 22.991], [4.007, 6.222, 15.245], [9.194, 10.091, 24.508], [1.606, 8.928, 23.745], [6.24, 6.648, 18.842], [8.472, 2.584, 20.699], [8.634, 9.14, 17.404], [8.987, 4.605, 20.804], [8.455, 8.192, 24.069], [5.03, 5.036, 18.866], [9.603, 3.24, 25.027], [1.043, 1.654, 19.154], [1.929, 3.316, 25.08], [2.031, 6.742, 24.959], [1.584, 1.324, 23.539], [7.645, 7.563, 22.285], [8.83, 8.342, 20.764], [8.504, 2.618, 17.535], [0.961, 6.042, 18.094], [10.692, 10.42, 22.946], [4.334, 8.36, 22.996], [5.666, 10.188, 21.537], [6.902, 1.179, 20.887], [6.618, 0.627, 25.285], [4.481, 4.66, 20.713], [1.042, 10.605, 21.191], [9.819, 10.546, 18.205], [5.17, 6.621, 21.139], [4.095, 8.509, 20.805], [1.687, 3.572, 19.466], [10.546, 8.512, 19.619], [8.366, 4.884, 24.393], [2.079, 4.053, 17.529], [6.897, 1.509, 22.981], [2.604, 8.309, 19.263], [6.788, 6.34, 17.009], [7.128, 3.323, 24.876], [9.759, 6.616, 24.405], [4.284, 1.511, 23.032], [4.485, 6.598, 24.917], [1.349, 6.911, 19.934], [3.16, 1.706, 24.678], [2.234, 7.842, 14.958], [9.676, 8.242, 15.022], [9.541, 7.728, 16.279], [6.119, 7.498, 14.705], [2.956, 9.031, 15.058], [10.15, 3.905, 19.31], [4.877, 10.396, 17.691], [5.9, 0.731, 14.288], [2.551, 10.992, 16.065], [4.277, 9.111, 15.343], [1.775, 5.71, 15.866], [1.646, 5.305, 17.165], [7.743, 5.58, 19.724], [3.444, 2.775, 20.153], [7.909, 8.141, 18.968], [8.476, 10.311, 20.939], [9.028, 5.235, 17.12], [3.398, 1.523, 16.026], [2.551, 5.221, 20.242], [7.244, 2.022, 17.639], [9.332, 7.434, 13.952], [8.904, 3.223, 12.8], [6.253, 2.147, 16.785], [4.404, 3.902, 16.309], [1.253, 2.905, 21.527], [2.163, 10.42, 17.3], [2.744, 6.61, 15.322], [6.459, 2.924, 13.071]]}, "run_times": ["melt and quench of 2 cells with the learned potential PET-MAD, 64 runs (171 atoms): 2,115 to 7,243 s each on 4 vCPUs (AMD EPYC, Intel Xeon).", "r²SCAN relaxation, 126 runs (171 atoms): 145 to 894 s each on 16 vCPUs (AMD EPYC, Intel Xeon).", "HSE06 single point, 4 runs (171 atoms): 556 to 896 s each on 16 vCPUs (AMD EPYC, Intel Xeon)."]}